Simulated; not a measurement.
{"formula": "CaAs2O6", "space_group": "P-31m", "property": "Bader charges", "method": {"name": "r²SCAN, with Bader's analysis of the density", "program": "our DFT code", "known_error": "In our tests on over 100 crystals, our DFT code's and VASP's mean charges of an element differed by 0.01 e in the median, and by about 0.3 e at most, in perchlorates, where our DFT code's match a calculation with all the electrons."}, "notes": ["A Bader charge is not an oxidation state: in a salt it's usually smaller, and in an alloy it also counts how the atoms share the space.", "Our own script averages the atoms' charges, and gives any maximum of the density on a bond between two like atoms of a non-metal or metalloid to those atoms.", "The remaining notes are on the crystal's structure and ground state.", "The gap in r²SCAN is typically 20 to 30% too narrow, by our tests."], "structure": {"cell": {"a": 4.841, "c": 5.097}, "sites": [["Ca", "1a", 0, 0, 0], ["As", "2d", "1/3", "2/3", 0.5], ["O", "6k", 0.3769, 0, 0.2981]], "relaxed_in": "r²SCAN", "starting_structure": "a calculated one from the Materials Project"}, "values": {"mean_charges_e": {"Ca": 1.69, "As": 2.88, "O": -1.24}, "mean_basin_volumes_Å3": {"Ca": 12.2, "As": 5.8, "O": 13.3}}, "ground_state": {"method": "r²SCAN", "program": "our DFT code", "energy_above_hull_meV_per_atom": 0, "magnetic_order": "none"}, "run_times": {"this_property": ["Our DFT code, r²SCAN single point with Bader charges (9 atoms, 8×8×8 k-mesh): 15 s on 4 vCPUs (AMD EPYC)."]}}